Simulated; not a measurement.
{"film": "amorphous In–Ga–Zn oxide (In:Ga:Zn = 2:3:1)", "defect": "an oxygen vacancy", "method": "Plane-wave PAW DFT in VASP 6.6.1, with the potentials In_d, Ga_d_GW, Zn, O and H, at 450 eV, in a periodic amorphous cell of about 72 metal atoms, made self-consistent at the one k-point (¼, ¼, ¼). Each run begins with a rough one in PBEsol, which in a charged cell gives a BRMIX warning, as it starts from neutral atoms. Every run is a single point at a structure that r²SCAN relaxed in our DFT code, in a cell that a learned potential had quenched. A defect's structure is a minimum from a search about one site. It needn't be the lowest there, nor its charge the stable one. The cell has one defect for about 100 O, and a uniform background cancels any charge. Its O are matched to the perfect film's by the least movement, which also names any vacant site, and a distance from the defect is from the nearest of that site and its H. r²SCAN and LAK are meta-GGAs, and HSE06 is a screened hybrid. A quadrupole coupling, as NMR sees it, is C_Q = eQV_zz/h, where V_zz is the largest principal value in size of the electric field gradient at the nucleus, with the atoms at rest and no spin. η is that tensor's asymmetry, from 0 to 1, and near 1 the sign of C_Q means little. Q is 2.85783 for ²H, −25.58 for ¹⁷O, 772 for ¹¹⁵In, 107 for ⁷¹Ga and 122 for ⁶⁷Zn, in mb (Pyykkö, Mol. Phys. 116, 1328, 2018), the last good to 8%. The cores are frozen, so their polarisation is left out. The atoms described are any H, any hydroxyl's O, the nearest metal to any H on metal and, where electrons are trapped, the nearby metal or pair of metals whose spheres gain most s electrons in r²SCAN. Beside an H, those must also match the metals that hold the electrons in our DFT code. If that leaves no O or no metal, the most changed one is added, which is that within 4 Å whose 1s level the defect moves most, up or down. In, Ga and Zn count as bonded to O within 2.65, 2.35 and 2.5 Å, and to H within 2.45, 2.2 and 2.25, and H to O within 1.3.", "film's_making": "The film is modelled by 8 cubic, periodic and stoichiometric cells of 174 atoms, with no surface and no hydrogen of their own. A learned potential cooled each from a melt, at 10 K/ps from 1,900 to 700 K, at no pressure. r²SCAN relaxed the cells to zero pressure, though a cube keeps a shear stress of about 1 GPa, and aged them: it put a vacancy (neutral, and +2) or a proton at each O, or a hydride beside each metal atom, relaxed, undid that and relaxed again, and kept any form that was over 0.04 eV lower with no O–O or metal–metal bond. A wider search can still find lower ones. A sputtered or ALD film isn't made so, and its structure may differ.", "known_errors": "Against PySCF's r²SCAN with all electrons in 11 small molecules, the gradients at In, Ga and Zn were on average 10 to 12% too small with the usual potentials, and 2 to 4% with semicore ones, which free the next s and p shells. With either they were about 4% too small at O, and 3% too large at H. In four cells of amorphous InGaZnO₄, semicore potentials raised In's by 10%, Ga's by 9% and Zn's by 4%. No value here is corrected for that. In five defects' cells with the usual potentials, a cutoff of 600 eV or four k-points moved an element's in r²SCAN by under 1% on average. No larger cell was tried, and no second code has repeated a film.", "lab_check": "Against seven measured couplings of Zn, Ga and O in crystalline oxides and hydroxides, r²SCAN's median miss was 20%, which misses our bar of 15%, LAK's 20% and HSE06's 18%. r²SCAN's were 20 to 26% too small at three Ga, 43% at the one Zn, and up to 17% too large at three O. With semicore potentials, which we tried afterwards, its median miss was 18%. We found none at In or H, or in a film.", "series": "Quadrupole couplings: oxygen vacancies in amorphous In–Ga–Zn oxide (In:Ga:Zn = 2:3:1)", "cell": {"name": "cell 7, site 160", "atoms_with_no_defect": "In24 Ga36 Zn12 O102", "side_Å": 12.98, "film's_density_g/cm³": 5.81}, "charge": "+2", "metals_about_the_vacant_site_in_the_perfect_film": "In2GaZn", "atoms_within_4_Å_of_the_defect_or_described_below,_by_their_numbers_in_this_cell,_xyz_in_Å": "the vacant site: 0.00 0.00 0.00; O 139: 1.45 -0.56 1.11; In 18: -0.06 0.20 2.27; O 128: -0.19 -0.56 -2.51; In 7: -1.58 -1.72 -1.23; Zn 60: -0.18 1.34 -2.30; Ga 39: 2.68 0.52 0.33; O 141: -2.06 0.44 1.82; O 82: -0.44 -2.77 0.36; O 134: -2.54 0.23 -1.26; O 156: 0.12 2.78 -1.03; O 94: 2.71 0.20 -1.52; O 122: -0.28 2.65 1.85; O 157: 2.35 2.21 0.93; In 16: 1.55 -2.69 1.34; Ga 42: 0.91 3.29 0.55; O 158: -0.12 -1.97 2.94; In 1: 1.86 -0.98 -3.03; O 137: -3.15 -1.98 0.31; In 5: -3.70 0.06 0.48; Zn 66: -2.32 2.59 1.45; In 22: -1.92 -2.80 1.99", "nuclei": [{"nucleus": "¹⁷O of atom 139", "is": "the most changed O within 4 Å", "neighbours_(and_how_many_O_each_metal_has)": "Ga at 1.82 Å (4 O), In at 2.05 Å (5 O), In at 2.15 Å (6 O)", "from_the_defect_Å": 1.91, "in_the_perfect_film": "Ga at 1.85 Å (4 O), In at 2.09 Å (5 O), In at 2.14 Å (5 O)", "moved_from_there_Å": 0.75, "in_the_perfect_film_in_r²SCAN": {"C_Q_MHz": 4.3, "η": 0.27}, "C_Q_MHz": {"r²SCAN": 5.78, "LAK": 5.24, "HSE06": 6.11}, "η": {"r²SCAN": 0.33, "LAK": 0.36, "HSE06": 0.32}}, {"nucleus": "¹¹⁵In of atom 18", "is": "the most changed metal within 4 Å", "neighbours": "O at 2.05, 2.05, 2.14, 2.27 and 2.50 Å; nearest metal Ga at 3.12 Å", "from_the_defect_Å": 2.28, "in_the_perfect_film": "O at 2.09, 2.14, 2.16, 2.17 and 2.23 Å; nearest metal Ga at 2.83 Å", "moved_from_there_Å": 0.37, "in_the_perfect_film_in_r²SCAN": {"C_Q_MHz": 274, "η": 0.72}, "C_Q_MHz": {"r²SCAN": -272, "LAK": -268, "HSE06": -288}, "η": {"r²SCAN": 0.86, "LAK": 0.88, "HSE06": 0.85}}], "other_atoms_within_4_Å": {"columns": "the atom (and its neighbours), its distance from the defect in Å, C_Q in MHz in the perfect film in r²SCAN, the same here in r²SCAN, LAK and HSE06, and η here in r²SCAN", "rows": ["O 128 (In3Zn) 2.58 -1.92 -1.78 -1.64 -1.90 0.74", "In 7 (6 O) 2.64 -152 213 209 225 0.26", "Zn 60 (4 O, was 5 O) 2.67 -20.7 -26.2 -26.5 -27.3 0.15", "Ga 39 (4 O) 2.75 15.4 24.3 24.2 25.1 0.47", "O 141 (In3Zn) 2.78 -3.89 -4.57 -4.29 -4.78 0.61", "O 82 (In4) 2.83 1.06 -1.90 -1.82 -1.97 0.38", "O 134 (In3, was In3Zn) 2.85 3.18 4.44 4.10 4.70 0.42", "O 156 (Ga2Zn) 2.97 5.07 6.08 5.79 6.25 0.25", "O 94 (InGa2) 3.11 5.16 4.84 4.55 5.04 0.38", "O 122 (InGa2Zn, was Ga2Zn) 3.25 4.13 -2.76 -2.54 -2.93 0.63", "O 157 (InGa2) 3.36 5.46 5.86 5.45 6.09 0.10", "In 16 (6 O, was 5 O) 3.38 264 206 204 215 0.45", "Ga 42 (4 O) 3.46 -7.4 12.7 12.6 13.1 0.76", "O 158 (In3Ga, was In2Ga) 3.54 4.53 3.01 2.87 3.11 0.80", "In 1 (5 O) 3.68 -130 102 103 107 0.79", "O 137 (In4) 3.73 -1.65 -1.65 -1.59 -1.66 0.49", "In 5 (5 O) 3.74 201 211 210 224 0.42", "Zn 66 (5 O) 3.76 31.0 27.0 27.6 27.2 0.87", "In 22 (6 O) 3.94 290 261 258 273 0.49"]}, "run_times": ["r²SCAN ground state, with core levels and field gradients, in VASP, 2 runs (173 to 174 atoms): 748 to 1,035 s each on 16 vCPUs (AMD EPYC, Intel Xeon).", "LAK ground state, with core levels and field gradients, in VASP (173 atoms): 870 s on 16 vCPUs (AMD EPYC).", "HSE06 ground state, with core levels and field gradients, in VASP (173 atoms): 3,453 s on 16 vCPUs (AMD EPYC)."]}